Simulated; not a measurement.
{"formula": "Nd2Sn2O7", "space_group": "Fd-3m", "property": "band gap", "method": {"name": "HSE06, without phonons or spin–orbit coupling, but for the values that name the coupling", "program": "our DFT code"}, "notes": ["Real 4f levels can lie within the gap, and absorb light below it.", "The remaining notes are on the crystal's structure and ground state.", "Nd is calculated as trivalent, with its 4f electrons held in the core, so their moment and levels are left out. Its PAW file is pslibrary's, regenerated with an added f projector that was set by agreement with VASP.", "The ground state's values with spin–orbit coupling are our DFT code's without it, plus the changes that VASP finds in r²SCAN, since our DFT code can't add it with our PAW files that hold 4f electrons in the core."], "structure": {"origin_choice": 2, "cell": {"a": 10.616}, "sites": [["Nd", "16c", 0, 0, 0], ["Sn", "16d", 0.5, 0.5, 0.5], ["O", "8a", 0.125, 0.125, 0.125], ["O", "48f", 0.4175, 0.125, 0.125]], "relaxed_in": "r²SCAN", "starting_structure": "a calculated one from the Materials Project"}, "values": {"band_gap_eV": 4.45, "gap_type": "direct", "valence_top_at": "Γ", "conduction_bottom_at": "Γ", "least_direct_gap_eV": 4.45, "band_gap_with_spin_orbit_eV": 4.44, "least_direct_gap_with_spin_orbit_eV": 4.44}, "measured": ["Measured: band gap 3.5 eV (pyrochlore)."], "ground_state": {"method": "r²SCAN", "program": "our DFT code", "energy_above_hull_meV_per_atom": 0, "band_gap_eV": 3.55, "band_gap_with_spin_orbit_eV": 3.53, "magnetic_order_without_4f_moments": "none"}, "notes_on_the_results": {"notes": ["The gap with spin–orbit coupling is HSE06's, less the 0.01 eV that the coupling takes from the gap in VASP's r²SCAN on this structure. That is only an estimate. The least direct gap with it is estimated in the same way. The coupling can't be added in our DFT code, since our PAW files with 4f electrons in the core are only scalar-relativistic."], "on_the_method": {"known_error": "In our tests on crystals other than halides to which it gave 4 to 6 eV, HSE06 missed 14 measured band gaps by 0.4 eV on average, nearly always too narrow, and 28 edges of absorption by as much, either way."}}, "run_times": {"this_property": ["Our DFT code, HSE06 single point with band energies (22 atoms, 16 k-points, bands at 3 k-points): 34 s on 16 vCPUs (AMD EPYC)."]}}